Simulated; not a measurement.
{"formula": "Ti2PdCu3Al2", "space_group": "P-4m2", "property": "plasma frequency and Fermi velocity", "method": {"name": "r²SCAN", "program": "The DFT code and BoltzTraP2 26.3.1", "known_error": "In our tests on 28 metals, its plasma frequencies missed the measured ones by 13% in the median and were mostly too high, most of all in the magnets Fe and FeSn, at 1.7 and 2.6 times the measured."}, "notes": ["BoltzTraP2 interpolated the bands from 180 irreducible k-points. The sums over the Fermi surface are at 300 K, without spin–orbit coupling. The plasma frequency is Drude's, unscreened. All electrons are taken to have one mean free path λ, which isn't calculated. Correlations that make electrons heavier are left out."], "structure": {"cell": {"a": 4.268, "c": 6.064}, "sites": [["Ti", "2g", 0, 0.5, 0.2577], ["Pd", "1a", 0, 0, 0], ["Cu", "1b", 0.5, 0.5, 0], ["Cu", "1c", 0.5, 0.5, 0.5], ["Cu", "1d", 0, 0, 0.5], ["Al", "2g", 0, 0.5, 0.7454]], "relaxed_in": "r²SCAN", "starting_structure": "a calculated one from the Open Quantum Materials Database"}, "values": {"plasma_frequency_eV": 3.53, "rms_fermi_velocity_1e5_m_per_s": 4.77, "resistivity_times_mean_free_path_1e-16_ohm_m2": 19.2, "lowest_plasma_frequency_eV": 3.42, "highest_plasma_frequency_eV": 3.58, "resistivity_times_mean_free_path_along_best_axis_1e-16_ohm_m2": 18.3, "resistivity_times_mean_free_path_along_worst_axis_1e-16_ohm_m2": 21.1}, "ground_state": {"method": "r²SCAN", "program": "dft", "energy_above_hull_meV_per_atom": 0, "magnetic_order": "none"}, "notes_on_the_results": {"notes": ["The plasma frequency is 3.58 eV in the ab plane and 3.42 along c, with a root mean square of 3.53. On their own k-mesh, these sums have 0.29 states per eV and atom at the Fermi level.", "The resistivity times λ is 18.3 × 10⁻¹⁶ Ω m² in the ab plane and 21.1 along c, with a harmonic mean of 19.2."]}, "run_times": {"this_property": ["r²SCAN single point with band energies, 2 runs (8 atoms, 392 k-points): 13 s (bands at 75 k-points) and 17 s (bands at 180 k-points) on 4 vCPUs (AMD EPYC).", "r²SCAN single point with band energies (8 atoms, 392 k-points, bands at 320 k-points): 14 s on 16 vCPUs (AMD EPYC).", "BoltzTraP2, band interpolation and Boltzmann transport, 2 runs (8 atoms, 4 bands): 3 s (75 irreducible k-points) and 3 s (180 irreducible k-points) on 4 vCPUs (Intel Xeon).", "Together these used 6.1 vCPU-minutes."]}}